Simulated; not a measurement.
{"series": "Capture at the (+3/+2) level of v_In in bixbyite In₂O₃, alone and with a neighbouring defect", "what_changes": "the neighbour", "about": "These values are gathered from the members' own records, and the series may have further members that aren't given here. A pair of members is compared in the methods that have both. The methods disagree on it if two put it in opposite orders, each by more than any stated margin, and it's otherwise too close to tell if one is within that margin. Signs are counted likewise. A percentage is null where the mean size is within the margin. Agreement between methods doesn't show that they're right.", "quantities": [{"quantity": "the level above the valence band, in eV", "methods_and_checks": ["DFT, in supercells of 120 to 224 sites, with the screened hybrid HSE06, r²SCAN with 1/ε∞ of exact exchange (DD-r²SCAN), the middle-range hybrid HISS and plain r²SCAN. Each has its own band edges and its own curves, along the line between the two charges' minima. A small v is a vacancy. HSE06's levels passed their lab check, missing 55 measured ones, mostly in Si, Ge and GaN, by 0.13 eV on average (10% of the gap), while HISS's and r²SCAN's failed it. HSE06's differences within a host missed by 0.14 eV, nearly their own mean size, its only three in oxides were about 0.4 eV too shallow, and no gate oxide or silicon nitride was checked."], "members": [{"member": "v_In–v_O", "note": "It lies on site 2 of In's 2 kinds (6 O at a mean 2.19 Å in the crystal). Its own record has further notes. It's outside the gap in r²SCAN."}, {"member": "N_O–v_In", "note": "It lies on site 2 of In's 2 kinds (6 O at a mean 2.19 Å in the crystal). +3 is never the stable charge. Its own record has further notes. In N_O–v_In(+3), N has left its site. In N_O–v_In(+2), N has left its site. It's outside the gap in r²SCAN.", "HSE06": 0.26, "DD-r²SCAN": 0.84, "HISS": 0.8}, {"member": "Si_In–v_In", "note": "It lies on site 2 of In's 2 kinds (6 O at a mean 2.19 Å in the crystal) and site 2 of In's 2 kinds (6 O at a mean 2.19 Å in the crystal). Its own record has further notes. It's outside the gap in r²SCAN."}, {"member": "Mo_In–v_In", "note": "It lies on site 2 of In's 2 kinds (6 O at a mean 2.19 Å in the crystal) and site 2 of In's 2 kinds (6 O at a mean 2.19 Å in the crystal). +2 is never the stable charge. Its own record has further notes.", "HSE06": 1.41, "DD-r²SCAN": 1.88, "HISS": 1.92, "r²SCAN": 0.58}, {"member": "W_In–v_In", "note": "It lies on site 2 of In's 2 kinds (6 O at a mean 2.19 Å in the crystal) and site 2 of In's 2 kinds (6 O at a mean 2.19 Å in the crystal). +2 is never the stable charge. Its own record has further notes.", "HSE06": 1.42, "DD-r²SCAN": 1.88, "HISS": 1.91, "r²SCAN": 0.58}]}, {"quantity": "the mean of the two charges' relaxation energies, in eV", "methods_and_checks": ["DFT, in supercells of 120 to 224 sites, with the screened hybrid HSE06, r²SCAN with 1/ε∞ of exact exchange (DD-r²SCAN), the middle-range hybrid HISS and plain r²SCAN. Each has its own band edges and its own curves, along the line between the two charges' minima. A small v is a vacancy. These missed their lab check: 20 in HSE06, mostly in GaN, were too large by 0.17 eV on average (53% of their mean), as an offset and not a factor, though changes within a host were good to 28%."], "members": [{"member": "v_In–v_O", "note": "It lies on site 2 of In's 2 kinds (6 O at a mean 2.19 Å in the crystal). Its own record has further notes. r²SCAN's rests on an extended curve.", "HSE06": 0.99, "DD-r²SCAN": 1.11, "HISS": 1.22, "r²SCAN": 0.62}, {"member": "N_O–v_In", "note": "It lies on site 2 of In's 2 kinds (6 O at a mean 2.19 Å in the crystal). +3 is never the stable charge. Its own record has further notes. In N_O–v_In(+3), N has left its site. In N_O–v_In(+2), N has left its site. HSE06's and r²SCAN's rest on an extended curve.", "HSE06": 1.0, "DD-r²SCAN": 1.1, "HISS": 1.21, "r²SCAN": 0.57}, {"member": "Si_In–v_In", "note": "It lies on site 2 of In's 2 kinds (6 O at a mean 2.19 Å in the crystal) and site 2 of In's 2 kinds (6 O at a mean 2.19 Å in the crystal). Its own record has further notes. HSE06's and r²SCAN's rest on an extended curve.", "HSE06": 1.07, "DD-r²SCAN": 1.16, "HISS": 1.26, "r²SCAN": 0.6}, {"member": "Mo_In–v_In", "note": "It lies on site 2 of In's 2 kinds (6 O at a mean 2.19 Å in the crystal) and site 2 of In's 2 kinds (6 O at a mean 2.19 Å in the crystal). +2 is never the stable charge. Its own record has further notes. r²SCAN's rests on an extended curve.", "HSE06": 1.43, "DD-r²SCAN": 1.51, "HISS": 1.6, "r²SCAN": 1.13}, {"member": "W_In–v_In", "note": "It lies on site 2 of In's 2 kinds (6 O at a mean 2.19 Å in the crystal) and site 2 of In's 2 kinds (6 O at a mean 2.19 Å in the crystal). +2 is never the stable charge. Its own record has further notes. r²SCAN's rests on an extended curve.", "HSE06": 1.44, "DD-r²SCAN": 1.52, "HISS": 1.6, "r²SCAN": 1.14}], "agreement": {"margin": 0.03, "all methods": {"on_each_member's_sign": {"agree": 5, "disagree": 0}, "on_each_pair's_order": {"agree": 6, "disagree": 0, "too_close_to_tell": 4}}, "DD-r²SCAN against HSE06": {"on_each_member's_sign": {"agree": 5, "disagree": 0}, "on_each_pair's_order": {"agree": 8, "disagree": 0, "too_close_to_tell": 2}, "mean_difference": 0.094, "mean_absolute_difference_as_percent_of_the_mean_size": 7.9, "mean_absolute_difference_in_changes_between_members_as_percent_of_their_mean_size": 7.5}, "HISS against HSE06": {"on_each_member's_sign": {"agree": 5, "disagree": 0}, "on_each_pair's_order": {"agree": 8, "disagree": 0, "too_close_to_tell": 2}, "mean_difference": 0.192, "mean_absolute_difference_as_percent_of_the_mean_size": 16.2, "mean_absolute_difference_in_changes_between_members_as_percent_of_their_mean_size": 13.5}, "r²SCAN against HSE06": {"on_each_member's_sign": {"agree": 5, "disagree": 0}, "on_each_pair's_order": {"agree": 6, "disagree": 0, "too_close_to_tell": 4}, "mean_difference": -0.374, "mean_absolute_difference_as_percent_of_the_mean_size": 31.5, "mean_absolute_difference_in_changes_between_members_as_percent_of_their_mean_size": 35.3}}}, {"quantity": "the classical barrier to capturing an electron, in eV, where the level is in the gap and the curves give one under 2.5", "methods_and_checks": ["DFT, in supercells of 120 to 224 sites, with the screened hybrid HSE06, r²SCAN with 1/ε∞ of exact exchange (DD-r²SCAN), the middle-range hybrid HISS and plain r²SCAN. Each has its own band edges and its own curves, along the line between the two charges' minima. A small v is a vacancy. These missed their lab check: half of 16 in HSE06 were 0.12 to 2.3 eV where the measured activation energy is under 0.09, so a high one doesn't show that the real capture is slow."], "members": [{"member": "v_In–v_O", "note": "It lies on site 2 of In's 2 kinds (6 O at a mean 2.19 Å in the crystal). Its own record has further notes. HSE06's rests on an extended curve."}, {"member": "N_O–v_In", "note": "It lies on site 2 of In's 2 kinds (6 O at a mean 2.19 Å in the crystal). +3 is never the stable charge. Its own record has further notes. In N_O–v_In(+3), N has left its site. In N_O–v_In(+2), N has left its site."}, {"member": "Si_In–v_In", "note": "It lies on site 2 of In's 2 kinds (6 O at a mean 2.19 Å in the crystal) and site 2 of In's 2 kinds (6 O at a mean 2.19 Å in the crystal). Its own record has further notes. HSE06's, DD-r²SCAN's and HISS's rest on an extended curve."}, {"member": "Mo_In–v_In", "note": "It lies on site 2 of In's 2 kinds (6 O at a mean 2.19 Å in the crystal) and site 2 of In's 2 kinds (6 O at a mean 2.19 Å in the crystal). +2 is never the stable charge. Its own record has further notes. DD-r²SCAN's rests on an extended curve.", "HSE06": 0.01, "DD-r²SCAN": 0.0, "HISS": 0.0, "r²SCAN": 0.0}, {"member": "W_In–v_In", "note": "It lies on site 2 of In's 2 kinds (6 O at a mean 2.19 Å in the crystal) and site 2 of In's 2 kinds (6 O at a mean 2.19 Å in the crystal). +2 is never the stable charge. Its own record has further notes. DD-r²SCAN's rests on an extended curve.", "HSE06": 0.01, "DD-r²SCAN": 0.0, "HISS": 0.0, "r²SCAN": 0.0}]}, {"quantity": "the classical barrier to capturing a hole, in eV, where the level is in the gap and the curves give one under 2.5", "methods_and_checks": ["DFT, in supercells of 120 to 224 sites, with the screened hybrid HSE06, r²SCAN with 1/ε∞ of exact exchange (DD-r²SCAN), the middle-range hybrid HISS and plain r²SCAN. Each has its own band edges and its own curves, along the line between the two charges' minima. A small v is a vacancy. These missed their lab check: half of 16 in HSE06 were 0.12 to 2.3 eV where the measured activation energy is under 0.09, so a high one doesn't show that the real capture is slow."], "members": [{"member": "v_In–v_O", "note": "It lies on site 2 of In's 2 kinds (6 O at a mean 2.19 Å in the crystal). Its own record has further notes.", "DD-r²SCAN": 0.01, "HISS": 0.02}, {"member": "N_O–v_In", "note": "It lies on site 2 of In's 2 kinds (6 O at a mean 2.19 Å in the crystal). +3 is never the stable charge. Its own record has further notes. In N_O–v_In(+3), N has left its site. In N_O–v_In(+2), N has left its site.", "DD-r²SCAN": 0.01, "HISS": 0.03}, {"member": "Si_In–v_In", "note": "It lies on site 2 of In's 2 kinds (6 O at a mean 2.19 Å in the crystal) and site 2 of In's 2 kinds (6 O at a mean 2.19 Å in the crystal). Its own record has further notes.", "DD-r²SCAN": 0.01, "HISS": 0.03}, {"member": "Mo_In–v_In", "note": "It lies on site 2 of In's 2 kinds (6 O at a mean 2.19 Å in the crystal) and site 2 of In's 2 kinds (6 O at a mean 2.19 Å in the crystal). +2 is never the stable charge. Its own record has further notes. DD-r²SCAN's and r²SCAN's rest on an extended curve.", "HSE06": 0.0, "DD-r²SCAN": 0.03, "HISS": 0.02, "r²SCAN": 0.07}, {"member": "W_In–v_In", "note": "It lies on site 2 of In's 2 kinds (6 O at a mean 2.19 Å in the crystal) and site 2 of In's 2 kinds (6 O at a mean 2.19 Å in the crystal). +2 is never the stable charge. Its own record has further notes. DD-r²SCAN's and r²SCAN's rest on an extended curve.", "HSE06": 0.0, "DD-r²SCAN": 0.03, "HISS": 0.02, "r²SCAN": 0.07}]}]}